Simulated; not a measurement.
{"formula": "MgPd3", "space_group": "I4/mmm", "property": "shifts of the vibrations at Γ with pressure", "method": {"name": "harmonic modes at Γ, from force constants by perturbation theory in r²SCAN, in cells with 2% less and more volume, with the shape and atoms relaxed", "program": "The DFT code, with our own scripts for the modes and their slopes", "known_error": "In our only test on a metal, Sb, the slope was nearly twice the measured one, while in 14 insulators without moments, half of 62 measured slopes, all under 10 cm⁻¹ per GPa, were met within 0.4."}, "notes": ["A Grüneisen parameter is −d ln ν/d ln V, and a slope is that times the frequency over the bulk modulus, both at zero pressure and 0 K.", "In our tests, two codes' Grüneisen parameters differed by up to 0.15 for lines above 170 cm⁻¹, and mostly by up to 0.4 for those from 90 to 150, and none under 90 was compared. For a line near 90 cm⁻¹ that pressure softens fast, they were −5.9 and −4.4.", "In our tests on 20 non-magnetic metals in r²SCAN, 1.5 times the k-points along each axis changed the highest line's Grüneisen parameter by 3% or less in 18, and by 10 and 14% in the other two.", "The k-points can move a metal's low modes far: in our tests a denser mesh raised one by half in one metal, and made a large imaginary one real in another."], "caution": "Some of these results are doubtful; see the notes after them.", "structure": {"cell": {"a": 3.93, "c": 15.742}, "sites": [["Mg", "4e", 0, 0, 0.1234], ["Pd", "4c", 0, 0.5, 0], ["Pd", "4d", 0, 0.5, 0.25], ["Pd", "4e", 0, 0, 0.3746]], "relaxed_in": "r²SCAN", "starting_structure": "a calculated one from the Materials Project"}, "values": {"highest_mode_slope_cm-1_per_GPa": 3.9, "highest_mode_gruneisen_parameter": 2.19, "least_gruneisen_parameter_of_modes_from_50_cm-1": 1.9, "modes": [{"frequency_cm-1": 89, "symmetry": "Eu", "allowed_in": "infrared", "gruneisen_parameter": 2.2, "slope_cm-1_per_GPa": 1.4, "kinetic_energy_and_motion": "Pd 100%"}, {"frequency_cm-1": 113, "symmetry": "Eg", "allowed_in": "Raman", "gruneisen_parameter": 2.1, "slope_cm-1_per_GPa": 1.7, "kinetic_energy_and_motion": "Pd 93%"}, {"frequency_cm-1": 122, "symmetry": "B1g", "allowed_in": "Raman", "gruneisen_parameter": 2.1, "slope_cm-1_per_GPa": 1.8, "kinetic_energy_and_motion": "Pd 100%"}, {"frequency_cm-1": 134, "symmetry": "B2u", "allowed_in": "neither Raman nor infrared", "gruneisen_parameter": 2.1, "slope_cm-1_per_GPa": 1.9, "kinetic_energy_and_motion": "Pd 100%"}, {"frequency_cm-1": 135, "symmetry": "A2u", "allowed_in": "infrared", "gruneisen_parameter": 2.3, "slope_cm-1_per_GPa": 2.2, "kinetic_energy_and_motion": "Pd 100%"}, {"frequency_cm-1": 136, "symmetry": "Eu", "allowed_in": "infrared", "gruneisen_parameter": 2.2, "slope_cm-1_per_GPa": 2.1, "kinetic_energy_and_motion": "Pd 99%"}, {"frequency_cm-1": 155, "symmetry": "A1g", "allowed_in": "Raman", "gruneisen_parameter": 2.4, "slope_cm-1_per_GPa": 2.6, "kinetic_energy_and_motion": "Pd 99%"}, {"frequency_cm-1": 165, "symmetry": "Eg", "allowed_in": "Raman", "gruneisen_parameter": 2.5, "slope_cm-1_per_GPa": 2.9, "kinetic_energy_and_motion": "Pd 91%"}, {"frequency_cm-1": 176, "symmetry": "A2u", "allowed_in": "infrared", "gruneisen_parameter": 2.41, "slope_cm-1_per_GPa": 3.0, "kinetic_energy_and_motion": "Pd 84%, Mg 16%"}, {"frequency_cm-1": 178, "symmetry": "Eu", "allowed_in": "infrared", "gruneisen_parameter": 2.37, "slope_cm-1_per_GPa": 3.0, "kinetic_energy_and_motion": "Pd 88%"}, {"frequency_cm-1": 249, "symmetry": "Eg", "allowed_in": "Raman", "gruneisen_parameter": 2.12, "slope_cm-1_per_GPa": 3.7, "kinetic_energy_and_motion": "Mg 85%, Pd 15%"}, {"frequency_cm-1": 250, "symmetry": "A1g", "allowed_in": "Raman", "gruneisen_parameter": 1.9, "slope_cm-1_per_GPa": 3.3, "kinetic_energy_and_motion": "Mg 99%"}, {"frequency_cm-1": 251, "symmetry": "Eu", "allowed_in": "infrared", "gruneisen_parameter": 2.14, "slope_cm-1_per_GPa": 3.8, "kinetic_energy_and_motion": "Mg 80%, Pd 20%"}, {"frequency_cm-1": 253, "symmetry": "A2u", "allowed_in": "infrared", "gruneisen_parameter": 2.19, "slope_cm-1_per_GPa": 3.9, "kinetic_energy_and_motion": "Mg 76%, Pd 24%"}], "bulk_modulus_GPa": 143, "percent_change_of_axes_for_1_percent_of_volume": {"a": 0.33, "c": 0.35}}, "ground_state": {"method": "r²SCAN", "program": "dft", "energy_above_hull_meV_per_atom": 0, "magnetic_order": "none"}, "notes_on_the_results": {"notes": ["If it's really a metal, free electrons largely hide the infrared lines.", "A separate calculation of its harmonic spectrum, by frozen waves, found no imaginary mode at its own wavevectors."]}, "run_times": {"this_property": ["r²SCAN relaxation in a fixed cell, 7 runs (8 atoms, 800 k-points): from 7 s (1 step) to 11 s (3 steps) on 16 vCPUs (AMD EPYC), summing to 60 s.", "r²SCAN DFPT Γ-point phonons with their ground state, 3 runs (8 atoms, 800 k-points): 22 min each on 16 vCPUs (AMD EPYC), summing to 65 min.", "Together these used 18 vCPU-hours."]}}